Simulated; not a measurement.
{"formula": "C26H26Cl4P2W", "space_group": "P-1", "property": "relaxed structure and formation energy", "method": {"name": "r²SCAN+rVV10", "program": "dft", "known_error": "On molecular and organic crystals with hydrogen in our tests, none with a Hubbard U, it put 14 formation energies 0.1 eV per atom below their measured enthalpies, and made volumes 5% too small, on average. Its competing phases and elements may have used any of our builds. Put on one zero, their energies agreed within 0.13 meV per atom in nine of ten, but about one magnetic run in fifty ended in another state."}, "notes": ["The values with spin–orbit coupling rest on a further run, with no atom moved and the spins started along c. All the others leave it out.", "The hull is built from a list of measured and predicted phases of these elements, in the same method. Most of those were relaxed by a learned potential and then loosely by DFT, which in a few left the potential's cell as it was.", "Without a U, a chloride of W may be bound much too strongly: in our one test, r²SCAN+rVV10 made the formation energy of WCl₅ 25% more negative than its measured enthalpy (NIST-JANAF tables).", "In our tests the cohesive energies of 22 transition metals missed by 0.4 eV per atom on average, and a compound carries its elements' errors in proportion.", "The formation energy leaves out zero-point energy, which matters with so much hydrogen.", "The cohesive energy is relative to free atoms, and not to free molecules.", "An organic compound can lie far above the hull and still keep, since its bonds change only over high barriers.", "The groups are judged by their atoms' distances, and leave out bonds to metals.", "A label such as C1 counts that element's sites, in the structure's order.", "Our list of phases has no other structure of this formula, so none was compared.", "Without a U, the gap in r²SCAN+rVV10 of a compound with moments on an open d shell can be several times too narrow.", "The magnetic orders were compared without spin–orbit coupling, which is strong on W, and can change which is lowest.", "r²SCAN+rVV10 can choose the wrong magnetic order, or give one to a crystal that really has none."], "caution": "Some of these results are doubtful; see the notes after them.", "structure": {"cell": {"a": 8.717, "b": 9.428, "c": 9.711, "alpha": 66.83, "beta": 89.39, "gamma": 62.9}, "sites": [["W", "1a", 0, 0, 0], ["C", "2i", 0.0736, 0.4234, 0.8193], ["C", "2i", 0.0754, 0.7152, 0.4039], ["C", "2i", 0.1265, 0.5398, 0.8251], ["C", "2i", 0.1778, 0.2936, 0.7717], ["C", "2i", 0.259, 0.9775, 0.5757], ["C", "2i", 0.2802, 0.9901, 0.712], ["C", "2i", 0.2841, 0.5278, 0.7844], ["C", "2i", 0.3342, 0.2841, 0.7289], ["C", "2i", 0.3865, 0.401, 0.7349], ["C", "2i", 0.3997, 0.8553, 0.5422], ["C", "2i", 0.4162, 0.2411, 0.2211], ["C", "2i", 0.4434, 0.8781, 0.8144], ["C", "2i", 0.4379, 0.2525, 0.3574], ["P", "2i", 0.1027, 0.1447, 0.7636], ["H", "2i", 0.0476, 0.5685, 0.1463], ["H", "2i", 0.0337, 0.6479, 0.5035], ["H", "2i", 0.0452, 0.6396, 0.8626], ["H", "2i", 0.1229, 0.7936, 0.428], ["H", "2i", 0.1345, 0.0632, 0.4939], ["H", "2i", 0.1832, 0.6175, 0.3777], ["H", "2i", 0.2904, 0.3249, 0.1413], ["H", "2i", 0.3267, 0.6164, 0.7923], ["H", "2i", 0.3276, 0.3449, 0.3856], ["H", "2i", 0.3809, 0.8473, 0.436], ["H", "2i", 0.4166, 0.1841, 0.6925], ["H", "2i", 0.4613, 0.885, 0.9215], ["H", "2i", 0.5094, 0.3906, 0.7028], ["Cl", "2i", 0.1784, 0.0307, 0.1541], ["Cl", "2i", 0.2315, 0.7174, 0.0515]], "relaxed_in": "r²SCAN+rVV10", "before_relaxation": {"source": "a measured one from the Crystallography Open Database", "space_group": "P-1", "cell": {"a": 8.86, "b": 9.491, "c": 9.765, "alpha": 66.98, "beta": 89.51, "gamma": 63.04}, "sites": [["W", "1a", 0, 0, 0], ["C", "2i", 0.0721, 0.4235, 0.8178], ["C", "2i", 0.0735, 0.7157, 0.4009], ["C", "2i", 0.1233, 0.5401, 0.8229], ["C", "2i", 0.1765, 0.2921, 0.7738], ["C", "2i", 0.2568, 0.9818, 0.5756], ["C", "2i", 0.2765, 0.9908, 0.7132], ["C", "2i", 0.2797, 0.5267, 0.7857], ["C", "2i", 0.3327, 0.2809, 0.7348], ["C", "2i", 0.3831, 0.3981, 0.7408], ["C", "2i", 0.3952, 0.8604, 0.5421], ["C", "2i", 0.4266, 0.2419, 0.2189], ["C", "2i", 0.4358, 0.8766, 0.8168], ["C", "2i", 0.4468, 0.2502, 0.3558], ["P", "2i", 0.1022, 0.1444, 0.7651], ["H", "2i", 0.032, 0.578, 0.147], ["H", "2i", 0.039, 0.652, 0.489], ["H", "2i", 0.047, 0.629, 0.849], ["H", "2i", 0.121, 0.781, 0.42], ["H", "2i", 0.144, 0.06, 0.5], ["H", "2i", 0.166, 0.631, 0.377], ["H", "2i", 0.314, 0.32, 0.146], ["H", "2i", 0.316, 0.6, 0.795], ["H", "2i", 0.349, 0.335, 0.377], ["H", "2i", 0.381, 0.857, 0.445], ["H", "2i", 0.409, 0.195, 0.704], ["H", "2i", 0.453, 0.881, 0.914], ["H", "2i", 0.488, 0.39, 0.715], ["Cl", "2i", 0.1739, 0.0313, 0.1534], ["Cl", "2i", 0.2263, 0.7201, 0.0523]]}}, "values": {"formation_energy_eV_per_atom": -0.128, "energy_above_hull_meV_per_atom": 128, "cohesive_energy_eV_per_atom": 4.91, "band_gap_eV": 1.05, "gap_is_direct": true, "least_direct_gap_eV": 1.05, "density_g_per_cm3": 1.89, "volume_Å3_per_atom": 10.83, "magnetic_order": "ferromagnetic", "kind_of_order_is_decided_in_this_method": false, "net_moment_μB_per_formula_unit": 2.0, "formation_energy_with_spin_orbit_eV_per_atom": -0.128, "band_gap_with_spin_orbit_eV": 0.99, "covalent_groups_of_non_metals_per_formula_unit": {"C13H13P": 2}, "dimensions_of_bonding": 0, "is_polar": false, "nearest_neighbours_Å": {"C–H": 1.08, "C–C": 1.39, "C–P": 1.81, "W–Cl": 2.34}, "neighbours": {"W": "4 Cl (2 at 2.34 and 2 at 2.35 Å) and 2 P at 2.56 Å [WCl₄P₂ octahedron]", "C1, C3, C5, C7, C8, C9, C10, C11, C12 and C13": "1 H at 1.08 to 1.09 Å and 2 C at 1.39 to 1.40 Å (C–C–C 120°)", "C2": "3 H at 1.09 Å and 1 P at 1.82 Å", "C4 and C6": "2 C at 1.40 Å (119° apart) and 1 P at 1.81 to 1.82 Å", "P": "3 C (1 at 1.81 and 2 at 1.82 Å) and 1 W at 2.56 Å", "H1, H2, H3, H4, H5, H6, H7, H8, H9, H10, H11, H12 and H13": "1 C at 1.08 to 1.09 Å", "Cl1 and Cl2": "1 W at 2.34 to 2.35 Å"}, "lowest_mixture_of_other_formulas": [{"formula": "C4H12PCl", "space_group": "P6_3mc", "share_of_atoms": 0.61, "formation_energy_eV_per_atom": -0.318, "structure_is_by_analogy": true}, {"formula": "C", "share_of_atoms": 0.289}, {"formula": "W6CCl18", "space_group": "P-62c", "share_of_atoms": 0.047, "formation_energy_eV_per_atom": -1.049, "structure_is_from": "the Materials Project"}, {"formula": "CH4", "space_group": "I-43m", "share_of_atoms": 0.042, "formation_energy_eV_per_atom": -0.258, "structure_is_from": "the Materials Project"}, {"formula": "WC", "space_group": "P-6m2", "share_of_atoms": 0.011, "formation_energy_eV_per_atom": -0.207, "structure_is_from": "the Materials Project"}], "energy_above_that_mixture_meV_per_atom": 128}, "measured": ["Measured at 100 K: a = 8.860 Å, b = 9.491 Å, c = 9.765 Å, α = 66.98°, β = 89.51° and γ = 63.04° (Jayarathne et al., Dalton transactions, 2010; COD 7026528). The relaxed volume is 3.0% smaller. In the measured cell, the relaxed fractional coordinates put every atom but H within 0.10 Å of its measured place, and every H within 0.23 Å. A measured place of H is often rough, above all where it was found with X-rays, which hardly see H and put it too near the atom that it is bonded to."], "notes_on_the_results": {"notes": ["DFT reaches this structure both by itself and after a learned potential has taken the relaxation's first steps. No distortion of lower symmetry was looked for, except any that an order of spins or orbitals brings, so the crystal may be unstable against one.", "Another state ties with parallel spins, which are shown by convention.", "The strongest bonds, judged by their lengths, form separate WC₂₆P₂H₂₆Cl₄ groups, and the shortest contact between those is H–H at 2.13 Å. Between atoms other than H it is C–Cl at 3.40 Å.", "The formation energy is relative to bcc W, graphite, black P (measured enthalpies usually start from red P or else from white P, which lies higher), H₂ molecules and Cl₂ molecules.", "The magnetic order is undecided, since the lowest states are too close to rank with confidence. The spins lie 8.7 Å or more apart and hardly couple, so they would be paramagnetic at all but the lowest temperatures.", "The band gap is direct, at the zone-boundary point k = (0.5, 0, −0.5). Both edges of the gap belong to the majority spin. Here k is in the reciprocal axes of the conventional cell."]}, "run_times": {"relaxation_and_ground_state": ["The learned potential PET-MAD, first guess at the structure, which DFT may not use (59 atoms): 23 s on 4 vCPUs (Intel Xeon).", "r²SCAN+rVV10 single point, 19 runs: from 7 s (59 atoms, 12 k-points, spin-polarised, light settings) to 51 s (59 atoms, 80 k-points, spin-polarised) on 16 vCPUs (Intel Xeon), summing to 6.2 min.", "r²SCAN+rVV10 relaxation, 8 runs: from 24 s (59 atoms, 80 k-points, 2 steps) to 90 s (118 atoms, 40 k-points, spin-polarised, 2 steps) on 16 vCPUs, summing to 8.2 min.", "r²SCAN+rVV10 single point with band energies, 3 runs (59 atoms, spin-polarised): from 29 s (12 k-points, bands at 18 k-points) to 1.9 min (80 k-points, bands at 46 k-points) on 16 vCPUs (Intel Xeon), summing to 3.7 min.", "r²SCAN+rVV10+SOC single point with band energies (59 atoms, 12 k-points, bands at 18 k-points): 67 s on 16 vCPUs (Intel Xeon).", "Together these used 5.2 vCPU-hours."]}}